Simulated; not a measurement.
{"step": "hfac* + O* → CF3C(O)CC(CF3)O* + OH*", "abbreviations": {"hfac": "hexafluoroacetylacetonate, C5HO2F6"}, "face": "Ir(211)", "about": "Part of a network of reactions for the thermal atomic layer deposition of Ir on itself. The slab was cut from the crystal at rev-vdW-DF2's lattice (a = 3.859 Å), and is 8.5 Å thick, with its lowest 50% of atoms held. It has (111) terraces three atoms wide, between (100) steps. In rev-vdW-DF2's tests of this slab with Cl, CO and an adatom, a finer k-mesh than the energies' moved an energy of adsorption by up to 0.008 eV (0.4%), a wider cell (where the site was the same) by 0.009 eV (0.5%), and more held layers by 0.02 eV (1.2%), where the percentages are of those energies' mean size.", "method": "Plane-wave PAW DFT in our DFT code. rev-vdW-DF2 made the structures and vibrations, from starts that learned potentials proposed, and r²SCAN+rVV10, optB88-vdW and RPBE are single points on those structures. optB88-vdW is close kin to rev-vdW-DF2, so their agreement shows little, and RPBE has no dispersion, so it binds large fragments too weakly. A star marks what is adsorbed. Each fragment is alone in its cell on a clean face, where a film that grows is crowded and rough. Energies are electronic, with no zero-point energy unless they say so. The slab is Ir120, with its lowest 60 atoms held, in a cell of 1.82 nm² by 27.5 Å, with a dipole correction. Its k-mesh is 2×2 shifted for structures and 2×2 shifted for energies, which are extrapolated from a Gaussian smearing of 0.2 eV. Each energy had a search for lower electronic states. rev-vdW-DF2's also tested for a magnet, and the other methods have spin only where it found one. Wavenumbers are with the slab held still, so by the reduced mass the stretch of a bond to one of its atoms is too low, by up to about half where that atom is much the lighter. Reactants and products are each at their lowest found, and apart, from runs that aren't among those timed here. Atoms count as bonded within 1.22 times the sum of their covalent radii plus 0.1 Å, and hollows of different stacking aren't told apart.", "search": "The learned potential PET-MAD began 18 scans and 40 guesses with the bonds half made, and refined the lowest, which it also tried at 24 other places. Another learned potential climbed from 32 copies of the lowest tops. DFT tried 4 of the lowest paths, and a lower one may exist. Moves between sites and conformers are taken to be faster than the step. One calculator jumped between all these structures, which is the likely cause of any warning on its trajectory's energy.", "known_errors": ["Against 15 barriers of small molecules on Ru, Rh, Ir and NiAl, derived from measurements (three are those of functionals that match molecular beams, one of them RPBE), the mean absolute error was 0.41 eV (46% of the mean size) in rev-vdW-DF2, 0.50 (55%) in r²SCAN+rVV10, 0.35 (39%) in optB88-vdW and 0.16 (18%) in RPBE. On average rev-vdW-DF2 put the 7 from the gas 0.56 eV (77%) too low, the 5 splittings on the surface 0.29 eV (31%) too low and the 3 recombinations 0.28 eV (22%) too high. In rev-vdW-DF2, 29 differences between them of over 0.2 eV (0.87 on average) were 58% off, and 86% had the right sign. So rev-vdW-DF2 missed our pass mark (0.2 eV and 25%, with differences under 50% off and 85% right in sign). RPBE met it. Trends between faces are barely tested. No measured case had a halogen, a precursor or a large ligand, or was on Mo or a silicide.", "A random 162 steps were searched again on PET-MAD alone, about three times as hard and from another seed. In rev-vdW-DF2 its top was over 0.1 eV lower (about 14% of a typical barrier) in 24, and that much higher in 11. Only 10 of the lower ones were converged saddles that lead to the products, and those were at most 0.5 eV lower.", "As a test of the program alone, VASP made r²SCAN+rVV10 single points on the same structures for 1099 steps of smaller fragments without spin. Its barriers differed from our DFT code's by a mean 0.004 eV (0.6% of their mean size), and by at most 0.03."], "outcome": "The top is a saddle that was converged on DFT's forces, with a negative curvature along its mode. DFT relaxations from its two sides gave the structures before and after it. Those could stop at 0.05 eV/Å, so either may be a shelf and no true minimum.", "top_above_the_reactants_eV": {"rev-vdW-DF2": 1.72, "r²SCAN+rVV10": 1.85, "optB88-vdW": 1.72, "RPBE": 1.77, "range": "0.13 eV, 7% of their mean size (0.13 eV without RPBE)"}, "reaction_energy_eV": {"rev-vdW-DF2": 0.02, "r²SCAN+rVV10": 0.01, "optB88-vdW": 0.02, "RPBE": -0.12, "range": "0.14 eV, of values near zero (0.01 eV without RPBE)", "signs": "too near zero to tell"}, "rates": {"about": "By transition-state theory, at kT/h over the highest in free energy of the top and the two sides, with no tunnelling, diffusion or count of equivalent paths. Where two fragments meet, a constant is per site, and is to be multiplied by both coverages. The adsorbate's atoms vibrate harmonically on a rigid slab, with imaginary modes and those under 50 cm⁻¹ raised to that, which understates the entropy of what is loosely bound.", "°C": [200, 300, 400], "forward": {"rev-vdW-DF2_zero_point_change_to_the_top_eV": -0.14, "rev-vdW-DF2_prefactor_over_the_top_at_300_°C_per_s": "1.4e+13", "log10_rate_constant_per_s": {"rev-vdW-DF2": [-3.7, -0.7, 1.4], "r²SCAN+rVV10": [-5.1, -1.9, 0.4], "optB88-vdW": [-3.7, -0.7, 1.4], "RPBE": [-4.2, -1.1, 1.0], "range": [1.4, 1.2, 1.0], "range_without_RPBE": [1.4, 1.2, 1.0]}}, "backward": {"rev-vdW-DF2_zero_point_change_to_the_top_eV": -0.15, "rev-vdW-DF2_prefactor_over_the_top_at_300_°C_per_s": "9.9e+12", "log10_rate_constant_per_s": {"rev-vdW-DF2": [-3.4, -0.6, 1.5], "r²SCAN+rVV10": [-5.0, -1.8, 0.4], "optB88-vdW": [-3.5, -0.6, 1.4], "RPBE": [-5.5, -2.2, 0.1], "range": [2.1, 1.6, 1.4], "range_without_RPBE": [1.6, 1.2, 1.1]}}}, "in_rev-vdW-DF2": {"apart": {"hfac*": "O to 1 Ir (×2); C to 1 Ir (×2)", "O*": "O to 2 Ir", "OH*": "O to 2 Ir", "CF3C(O)CC(CF3)O*": "O to 1 Ir (×2); C to 1 Ir"}, "along_the_path": {"before": {"eV_against_the_top_on_the_structures_mesh": -0.33, "parting_C3–H4_Å": 1.1, "forming_H4–O15_Å": 2.14, "bonded": "O to 1 Ir (×3); C to 1 Ir (×2)"}, "top": {"eV_against_the_top_on_the_structures_mesh": 0.0, "parting_C3–H4_Å": 1.32, "forming_H4–O15_Å": 1.29, "bonded": "O to 1 Ir (×3); C to 1 Ir (×2)"}, "after": {"eV_against_the_top_on_the_structures_mesh": -0.59, "parting_C3–H4_Å": 3.02, "forming_H4–O15_Å": 0.98, "bonded": "O to 1 Ir (×3); C to 1 Ir (×2)"}}, "at_the_top": {"bonds_to_the_slab_Å": {"O1–Ir(s)": [2.17], "C3–Ir(s)": [2.06], "C5–Ir(s)": [2.23], "O6–Ir(s)": [2.01], "O15–Ir(s)": [1.82]}, "own_bonds_Å": {"O1–C2": 1.26, "C2–C3": 1.42, "C3–H4": 1.32, "C3–C5": 1.44, "C5–O6": 1.36, "C5–C7": 1.53, "C7–F8": 1.35, "C7–F9": 1.36, "C7–F10": 1.35, "C2–C11": 1.54, "C11–F12": 1.34, "C11–F13": 1.34, "C11–F14": 1.35}, "bader_charge_e": -1.33, "bader_charges_e": {"O1": -1.02, "C2": 0.84, "C3": -0.25, "C5": 0.56, "O6": -0.94, "C7": 1.77, "F8": -0.63, "F9": -0.61, "F10": -0.64, "C11": 1.79, "F12": -0.61, "F13": -0.62, "F14": -0.61, "O15": -0.75}, "work_function_eV": {"clean": 5.53, "with_it": 5.89}, "d_band_centre_of_the_bonded_atoms_when_clean_eV": -2.0, "largest_move_of_a_slab_atom_Å": 0.15, "wavenumbers_cm-1": "1243i 22 28 42 53 54 67 105 127 157 173 191 216 228 267 292 346 375 415 452 465 488 511 532 558 597 628 674 696 712 749 765 831 1008 1069 1074 1098 1121 1133 1150 1194 1234 1247 1408 1464", "structure_Å": "O1 0.00 0.00 1.42; C2 0.87 -0.52 2.18; C3 2.27 -0.41 1.98; H4 2.50 0.88 2.18; C5 3.38 -1.31 2.06; O6 3.27 -2.66 2.02; C7 4.69 -0.86 2.72; F8 4.93 0.46 2.56; F9 4.63 -1.12 4.05; F10 5.75 -1.54 2.23; C11 0.29 -1.22 3.43; F12 -0.68 -0.49 4.00; F13 1.25 -1.46 4.34; F14 -0.24 -2.41 3.05; O15 2.59 2.14 1.92; Ir(s) 0.50 0.46 -0.64; Ir(s) 2.96 -0.47 0.04; Ir(s) 3.44 -3.13 0.08; Ir(s) 2.41 2.30 0.11"}}, "notes": ["Whatever has over nine atoms other than H is in a wider cell than the rest. Each energy is taken against its own cell's clean slab."], "run_times": ["a search for a fragment's poses with the learned potential PET-MAD (134 atoms): 1,487 s on 16 vCPUs (AMD EPYC).", "a search for a step's saddles with the learned potential PET-MAD (135 atoms): 1,113 s on 16 vCPUs (AMD EPYC).", "rev-vdW-DF2 search for a saddle and its ends in our DFT code, with the learned potential PET-MAD choosing the steps, 2 runs (135 atoms): 3,140 to 3,689 s each on 16 vCPUs (AMD EPYC, Intel Xeon).", "rev-vdW-DF2 relaxation of a slab in our DFT code (120 atoms): 117 s on 16 vCPUs (AMD EPYC).", "rev-vdW-DF2 single point on a slab in our DFT code, with a search for lower electronic states, 3 runs (120 to 135 atoms): 104 to 699 s each on 16 vCPUs (AMD EPYC).", "r²SCAN+rVV10 single point on a slab in our DFT code, with a search for lower electronic states, 2 runs (120 to 135 atoms): 311 to 356 s each on 16 vCPUs (AMD EPYC).", "optB88-vdW single point on a slab in our DFT code, with a search for lower electronic states, 2 runs (120 to 135 atoms): 101 to 120 s each on 16 vCPUs (AMD EPYC).", "RPBE single point on a slab in our DFT code, with a search for lower electronic states, 2 runs (120 to 135 atoms): 76 to 84 s each on 16 vCPUs (AMD EPYC, Intel Xeon).", "searches for saddles and their ends with a learned potential, and not DFT (135 atoms): 29 s on one shared H100.", "rev-vdW-DF2 force constants of an adsorbate by finite differences in our DFT code, 3 runs (135 atoms): 1,315 to 6,477 s each on 16 vCPUs (AMD EPYC, Intel Xeon)."]}